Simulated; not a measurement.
{"formula": "Pd(NO3)2", "space_group": "P2_1/c", "property": "point defect", "of": {"defect": "Pd vacancy"}, "method": {"name": "HSE06 supercell at one k-point, with the atoms held where r²SCAN+rVV10 left them after a search in PBEsol, and corrected for its size", "program": "VASP 6.6.1, with our DFT code for the band gap and the permittivities, and pydefect 0.10.1 for the correction", "known_error": "This sort of defect wasn't checked systematically, but donors' levels deeper than 0.1 eV were 0.3 eV from measured ones on average, and anion vacancies' 0.5 eV."}, "notes": ["Charges from +2 to −2 were calculated, in a supercell of 72 atoms whose images lie 10.1 Å apart. There, at one mean-value k-point, away from Γ, VASP relaxed 24 defect structures with PBEsol, and then, with r²SCAN+rVV10, the best at each charge that the defect held. A relaxation stops, often at its first step in the second functional, once it is predicted to gain under 4 meV more in the first or 8 meV in the second, and that gain is counted. One that runs out of steps may have up to 50 meV left. The size correction (after Kumagai and Oba) uses a static permittivity of 3.7 to 6.5 by axis.", "Only the nearest neighbours are listed, so longer bonds may be left out.", "In such a compound of Pd, HSE06's gap may be too wide as well as too narrow, and the levels' depths err with it.", "The remaining notes are on the crystal's structure and ground state.", "In our tests on compounds of Rh, Ir, Pd, Pt or Au with oxygen or a halogen, the gap in r²SCAN+rVV10 was typically 30 to 50% narrower than HSE06's, which may itself be too wide."], "caution": "Some of these results are doubtful; see the notes after them.", "values": {"host_band_gap_eV": 3.54, "stable_charges": [0, -1, -2], "transition_levels": [{"charges": "0/-1", "above_valence_band_eV": 0.39, "below_conduction_band_eV": 3.15}, {"charges": "-1/-2", "above_valence_band_eV": 1.9, "below_conduction_band_eV": 1.64}]}, "structure": {"cell": {"a": 4.61, "b": 5.93, "c": 8.138, "beta": 108.53}, "sites": [["Pd", "2a", 0, 0, 0], ["N", "4e", 0.2939, 0.1848, 0.328], ["O", "4e", 0.031, 0.1935, 0.2099], ["O", "4e", 0.3315, 0.1919, 0.9614], ["O", "4e", 0.5015, 0.0684, 0.3171]], "relaxed_in": "r²SCAN+rVV10", "starting_structure": "a calculated one from the Materials Project"}, "ground_state": {"method": "r²SCAN+rVV10", "program": "our DFT code", "energy_above_hull_meV_per_atom": 0, "magnetic_order": "none"}, "notes_on_the_results": {"notes": ["VASP then ran HSE06 on three of the defect's structures and on the perfect cell, with the atoms held. Those are the states that were stable in r²SCAN or might become so, and the hybrid hasn't tested any other charge. The valence-band top is the perfect cell's highest level, moved by r²SCAN's step from its k-point to the true top, and the gap of 3.5 eV is HSE06's by our DFT code.", "As the Fermi level rises through the gap, the defect's charge goes from 0 to −1, then −2. (0/−1) lies 0.39 eV above the valence-band top and 3.15 eV below the conduction-band bottom. (−1/−2) lies 1.90 eV above the valence-band top and 1.64 eV below the conduction-band bottom. No positive state was found to be stable in the gap.", "Counting from the valence-band top, the study from r²SCAN+rVV10's energies, in the same gap, has (0/−1) at 0.97 eV; (−1/−2) at 1.31 eV.", "At a charge of −2, its 4 nearest O (at first 2.02 Å away) move about 0.05 Å outwards. At a charge of −1, with one unpaired electron and 56% of the atoms' spin on one Pd, its 4 nearest O (at first 2.02 Å away) move about 0.1 Å outwards. At a charge of 0, one O atom nearby moves 1.6 Å towards the site, and then has 1 O at 1.37 Å and 1 N at 1.53 Å, while one other O atom moves 1.3 Å towards the site.", "At a charge of 0, HSE06 leaves a force of 0.8 eV/Å, net of any in the perfect cell, on an atom, so that state might gain up to some tenths of an eV by relaxing.", "At a charge of 0 or above, the vacancy's holes can bond the anions around it in many ways. So further starting structures brought those anions together, or moved one towards the empty site. The most promising new structures, if any, were also relaxed in r²SCAN+rVV10, and count where it finds them clearly lower. A still lower one isn't ruled out. This method has missed carriers that trap themselves on low-spin Co in its oxides, so it may miss one on Pd here, and a level near a band edge may in truth be deeper. Not every starting structure settled in the search for a distortion that traps a hole at a charge of −2, so a lower state at a charge of −1 may have been missed."]}, "run_times": {"this_property": ["Our DFT code, r²SCAN single point (18 atoms, 54 k-points): 7 s on 4 vCPUs (AMD EPYC).", "Our DFT code, r²SCAN single point (18 atoms, 200 k-points): 8 s on 16 vCPUs (AMD EPYC).", "Our DFT code, r²SCAN single point with band energies (18 atoms, 54 k-points, bands at 101 k-points): 7 s on 16 vCPUs (AMD EPYC).", "Our DFT code, r²SCAN single point with band energies, 2 runs (18 atoms): 6 s (54 k-points, bands at 11 k-points) and 11 s (96 k-points, bands at 4 k-points) on 4 vCPUs (AMD EPYC).", "Our DFT code, HSE06 single point with band energies (18 atoms, 54 k-points, bands at 1 k-point): 55 s on 16 vCPUs (AMD EPYC).", "Our DFT code, r²SCAN DFPT Γ-point phonons, permittivity and Born charges with their ground state (18 atoms, 72 k-points, further k-points of its own for the field's response): 49 s on 16 vCPUs (AMD EPYC).", "pydefect, finite-size charge corrections, 31 runs: 2 to 4 s each on 4 vCPUs (AMD EPYC), summing to 73 s.", "Its runs, timed or not, include those on the perfect crystal, and the semilocal search for the defect's structures."]}}